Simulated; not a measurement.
{"formula": "AgBr", "space_group": "Fm-3m", "property": "the electronic and static permittivities, Born charges and optical vibrations at Γ", "method": {"name": "the dielectric response, starting from the crystal as relaxed in BLYP", "program": "our DFT code", "run_in": "BLYP", "as_run": ["Our DFT code calculated the response to a field and the vibrations at Γ by perturbation theory in BLYP, for the relaxed crystal."], "by_quantity": ["birefringence: BLYP, of the electrons alone, at long wavelengths; in size", "refractive index: BLYP, of the electrons alone, at long wavelengths"], "in_general": "Perturbation theory gives the electronic permittivity and, except in most magnets, the Born charges. Where it can't take the ground state's functional, another stands in. Harmonic vibrations give the ions' part. Against measurements, r²SCAN's electronic permittivity was typically 5% off (HSE06's 2%), at worst 31% high or 66% low, and the top frequency 3%. Across 120 crystals, r²SCAN's static permittivity was typically 4% off below 20, and 21% above. Our DFT code gives the electrons' response and force constants. A repeat uses VASP. Our own scripts take slopes where runs give only forces or Berry phases, impose symmetry and sum rules, find the modes, and apply Gonze and Lee's formulas."}, "notes": ["Our DFT code calculated the response to a field and the vibrations at Γ by perturbation theory in BLYP, for the relaxed crystal."], "structure": {"cell": {"a": 6.008}, "sites": [["Ag", "4a", 0, 0, 0], ["Br", "4b", 0.5, 0.5, 0.5]], "relaxed_in": "BLYP", "starting_structure": "a measured one from the Crystallography Open Database"}, "values": {"electronic_permittivity": 5.58, "static_permittivity": 26.1, "refractive_index": 2.362, "birefringence": 0, "lowest_optical_vibration_at_Γ_in_cm⁻¹": 50, "highest_vibration_at_Γ_without_the_longitudinal_shift_in_cm⁻¹": 50, "highest_vibration_at_Γ_with_the_longitudinal_shift_in_cm⁻¹": 107}, "notes_on_the_results": {"notes": ["Electronic permittivity ε∞, with the ions held: 5.58. Well below the gap and above the vibrations, the mean gives a refractive index of 2.362.", "Born charges in e, as means over directions: Ag +1.60, Br −1.60.", "Static permittivity, with the ions free and the cell held: 26.1. The ions' part comes from the vibration at 50 cm⁻¹, whose kinetic energy is 57% Br and 43% Ag.", "Optical vibrations at Γ, without the longitudinal shift, in cm⁻¹: 50* (×3). Those marked * are infrared-active. With the field that a long polar wave brings, the highest frequency in any direction is 107 cm⁻¹."]}, "run_times": {"this_calculation": ["Our DFT code, BLYP DFPT Γ-point phonons, permittivity and Born charges with their ground state (2 atoms, 7×7×7 k-mesh, 8×8×8 k-mesh for the field's response in a reduced basis): 14 s on 4 vCPUs (Intel Xeon).", "Our DFT code, BLYP DFPT Γ-point phonons with their ground state (2 atoms, 1,024 k-points): 9 s on 4 vCPUs (Intel Xeon).", "Together these used 92 vCPU-seconds."]}}